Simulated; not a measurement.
{"formula": "Mg4MnPd5", "space_group": "P4/mmm", "property": "magnetic ground state among collinear orders", "method": {"name": "r²SCAN", "program": "dft", "known_error": "On metals of V to Ni other than oxides and halides in our tests, it told rightly whether a magnet has a net moment or is an antiferromagnet in 82 of 96, made strong magnets' net moments 14% too large on average, and gave moments to 13 of 22 that have no magnetic order. Its competing phases and elements may have used any of our builds. Put on one zero, their energies agreed within 0.13 meV per atom in nine of ten, but about one magnetic run in fifty ended in another state."}, "notes": ["The moments are spins alone, and a site's is that within a sphere whose radius is about 0.4 of its atom's shortest bond.", "Plain r²SCAN's moments in the antiferromagnetic metals that we tested were about right where the measured ones are large, but 1 to 2 μB too high where those are about 2 μB or less. Plain r²SCAN also gives moments, small or large, to many metals that have no magnetic order."], "caution": "Some of these results are doubtful; see the notes after them.", "values": {"magnetic_order": "antiferromagnetic", "kind_of_order_is_decided_in_this_method": true, "net_moment_μB_per_formula_unit": 0.0, "site_moments_μB": {"Mn": [4.19, -4.19]}, "list_of_orders": [{"order": "spins opposed in all of the Mn–Mn pairs at 3.05 Å, none at 4.32 Å and none at 16.69 Å", "energy_meV_per_magnetic_atom": -25}, {"order": "the ground state's order (spins opposed in all of the Mn–Mn pairs at 3.05 Å, none at 4.32 Å and all at 16.69 Å)", "energy_meV_per_magnetic_atom": -21}, {"order": "spins opposed in all of the Mn–Mn pairs at 3.05 Å, none at 4.32 Å and half at 16.69 Å", "energy_meV_per_magnetic_atom": -20}, {"order": "spins opposed in half of the Mn–Mn pairs at 3.05 Å, half at 4.32 Å and none at 16.69 Å", "energy_meV_per_magnetic_atom": -15.3}, {"order": "parallel spins", "energy_meV_per_magnetic_atom": 0}]}, "structure": {"cell": {"a": 3.005, "c": 17.186}, "sites": [["Mg", "2g", 0, 0, 0.199], ["Mg", "2g", 0, 0, 0.3997], ["Mn", "1a", 0, 0, 0], ["Pd", "1d", 0.5, 0.5, 0.5], ["Pd", "2h", 0.5, 0.5, 0.0977], ["Pd", "2h", 0.5, 0.5, 0.2993]], "relaxed_in": "r²SCAN", "starting_structure": "a calculated one from the Alexandria database"}, "ground_state": {"method": "r²SCAN", "program": "dft", "energy_above_hull_meV_per_atom": 11}, "notes_on_the_results": {"notes": ["By their coarse meshes of k-points, the list's energies can be several meV off.", "Spins are opposed in all of the Mn–Mn pairs at 3.00 Å and in none at 4.25 Å. The spins form alternating (111) layers, 2.1 Å apart.", "This is the lowest state found from eight collinear starts. The list's distances and energies, per Mn, are from rougher runs with fewer k-points, on the structure relaxed from parallel spins. With the two compared states relaxed and with the full k-points, this state lies 71 meV per Mn below parallel spins. The order that is lowest in the list ends 10.5 meV per Mn above this one. The list leaves out further states, from −8.5 up.", "This order ends lower than in the list, after a relaxation that strains the crystal by up to 2.9%."]}}